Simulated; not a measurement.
{"property": "core-level binding energies and their shifts (XPS)", "surface": "hydroxylated monoclinic ZrO₂(-111), with 4.5 bridging OH per nm²", "species": "N2H4 (hydrazine), adsorbed whole. 1 of its N is bonded to 1 Zr of the surface. It donates 1 hydrogen bond.", "structure_from": "r²SCAN+rVV10 in our DFT code relaxed it, after a search with a learned potential. It's the lowest structure found in which the adsorbate stays whole, and its reactions, which may lead lower, weren't searched for. In that functional it lies at -1.40 eV from the clean slab and the free adsorbate.", "series": ["Core levels after adsorption of N2H4 on hydroxylated crystalline oxides, changing the oxide", "Core levels after adsorption of N2H4 on monoclinic ZrO₂(-111), changing how the surface is ended"], "slab": "The slab was cut from the bulk crystal, with 3 trilayers, of which the lowest is held. Water was split on it, at places that were sought with the learned potential PET-MAD and ranked in r²SCAN+rVV10. Its back has the same ending, which is held too. Here its cell has 16 H, 78 O, 36 Zr and 2 N in all, on 1.33 nm², which makes 0.75 of the added species per nm². Every OH bridges two Zr, whereas half of those on the like face of HfO₂ are terminal, so the two differ in their sites as well as their cation.", "definition": "A binding energy is the energy that takes one electron out of that atom's core shell, with the other electrons relaxed and the nuclei held, as in the main line of an X-ray photoelectron spectrum (XPS). It counts from the clean face's vacuum level, with the substrate's own lines held where they are on the clean face, as spectra are aligned in practice. A measured spectrum counts from the sample's Fermi level, and so lies several eV lower, so it's the distances between the lines here, the substrate's included, that compare with one. A shift is this line less the other, so that a positive one is a higher binding energy. Its initial-state part is the change in the depth of the shell's Kohn–Sham level without a hole, and its final-state part is the rest, which is negative where the hole is better screened. Satellites, multiplets and vibrations are left out.", "method": "Plane-wave PAW DFT in VASP 6.6.1, in r²SCAN, HSE06 and PBEsol, all on that one structure, with a cutoff of 450 eV, real-space projectors, Gaussian smearing of 0.05 eV, the Γ point, and the Coulomb kernel cut off across the vacuum. The PAW files are H, O, Zr_sv and N_GW. Each energy is the difference of two self-consistent total energies, with and without the hole (ΔSCF). The hole is spherical and has no spin, and the rest of the core is frozen. The runs have no spin. The electron leaves the slab. Our own classical correction turns the thin slab, with a hole in every cell, into a thick solid with one hole. It treats the hole as a charge in a layered dielectric (after Komsa and Pasquarello, Phys. Rev. Lett. 110, 095505, 2013), whose permittivity is the slab's own answer to a field in r²SCAN. With a hole the bands' fillings are held, with few or no empty bands, so VASP's warnings of too few bands and of their order are expected. The energy is minimised until a step gains under 3 meV, or for at most 16 steps (twice, if those still gain over 30), in PBEsol from the ground state's orbitals, and then in each other functional from the last one's. That aims at the state which grows out of the ground state, though where the hole pulls an empty level down, electrons can drift into it. Charges are Bader's, from critic2, and count the hole's own. They're only a rough guide to a shift, since a hole makes its atom's basin swell, and the border between two atoms of one element moves easily. So a species' gain of Bader electrons overstates what the hole draws from the slab, most of all where its atom is bonded to the surface. A bond here is a distance within about 0.4 Å of the sum of two covalent radii.", "scale": "The calculation gives only differences, so each functional is made to match one measured line of each element, which no shift depends on: N 1s at 405.52 eV in NH3 gas (as given by Jana and Herbert, 2023); Zr 3d5/2 at 178.8 eV from the Fermi level in zirconium (as given by the X-Ray Data Booklet), with HSE06 made to match r²SCAN on ZrCl4 gas instead; O 1s at 539.9 eV in H2O gas (as given by Ozaki et al., 2016). ", "known_errors": "Our lab check was on OH, water and small molecules on oxides, half of them on TiO₂. r²SCAN missed 14 measured shifts between two lines of one element in one sample by 0.30 eV on average, or 11% of their mean size (HSE06 by 0.31 eV and PBEsol by 0.29 eV), and by 1.1 at most, and had the right sign in 14 of the 14 of 0.2 eV or more. It missed 4 distances between lines of unlike elements by 0.34 eV on average, or 0.16% (HSE06 by 0.26 eV and PBEsol by 0.53 eV), and by 0.5 at most. That met our own marks. It had no case like this one, with such a species on this sort of substrate, so these values' errors may be larger. A transition metal's own line in a compound is less sure: r²SCAN missed 6 measured shifts of Ti, Cr, Fe and Co between gases by 0.45 eV on average, or 18% (HSE06 by 0.30 eV). The scale of Zr is set in a metallic crystal, and carries over to other materials less well. On such scales r²SCAN's binding energies of gases were off from measurements by -0.1 to +0.1 eV for Sn, -1.2 to -0.3 eV for Ti, -1.1 to -0.3 eV for Cr, +0.3 to +0.4 eV for Fe and +0.2 to +0.9 eV for Co (at most 0.3%), and no other element was tested. A distance between such a line and another element's has that error too, and shifts between like compounds should be surer. On the molecules by which we chose the PAW files, r²SCAN's shifts differed on average from those of all-electron PySCF, whose whole core relaxes, by 0.04 eV for N (1%; 8 molecules; 0.02 eV in the final-state part alone), 0.05 eV for Zr (2%; 4 molecules; 0.05 eV in the final-state part alone) and 0.03 eV for O (2%; 8 molecules; 0.05 eV in the final-state part alone). In tests on a few insulators and semiconductors, a line moved by 0.03 eV on average and 0.16 at most with the holes twice as far apart, at the same coverage (21 holes, in PBEsol); by 0.03 eV on average and 0.10 at most with a thicker slab (9 holes, in PBEsol); by 0.01 eV on average and 0.08 at most with a finer k-mesh (15 holes, in PBEsol); by 0.03 eV on average and 0.13 at most with a cutoff of 600 eV and exact projectors (9 holes, in r²SCAN). Between our thin slabs of one compound, the distance of the substrate's own lines from each other varies by up to about 0.4 eV (0.7 in SrTiO₃). No shift of a surface species from a free molecule was checked against measurements, and such a one also has the error of the face's vacuum level. The lines are for this coverage, and include the field of the species in the other cells. In three PBEsol tests outside metals, a quarter of the coverage moved a line by 0.14 to 0.37 eV, or 14 to 27% of the species' change to the vacuum level. A line also depends on its structure: bonds 0.02 Å shorter moved one molecule's Hf 4f by 0.22 eV.", "substrate": {"about": "Its own lines are of a hole on one atom near the clean slab's middle, which is only 5 Å under its outermost atoms, moved by their initial-state shifts to the mean of that element's atoms there.", "binding_energy_eV": {"Zr 3d5/2": {"r²SCAN": 186.1, "HSE06": 186.12, "PBEsol": 185.78}, "O 1s": {"r²SCAN": 534.66, "HSE06": 534.63, "PBEsol": 534.83}}, "standard_deviation_of_those_atoms'_levels_in_r²SCAN_eV": {"Zr": 0.05, "O": 0.22}, "electronic_permittivity_in_the_slab's_middle_in_r²SCAN": 4.9, "change_of_the_vacuum_level_from_the_clean_face's_in_r²SCAN_eV": -0.44}, "lines": [{"line": "N 1s", "atom": "N1", "which_is": "N in N2H4, bonded to 2 H and N, and to Zr of the surface", "atoms_like_it_with_itself": 1, "bond_lengths_ang": {"H": [1.01, 1.02], "N": [1.44], "surface Zr": [2.41]}, "height_over_the_clean_face's_outermost_heavy_atom_ang": 0.8, "binding_energy_eV": {"r²SCAN": 405.5, "HSE06": 405.56, "PBEsol": 405.48}, "shifts": [{"from": "free N2H4's N bonded to 2 H and N", "eV": {"r²SCAN": -0.46, "HSE06": -0.43, "PBEsol": -0.52}, "initial-state_part_in_r²SCAN_eV": 1.38, "final-state_part_in_r²SCAN_eV": -1.84}], "in_r²SCAN": {"bader_charge_without_and_with_the_hole_e": [-0.87, -1.0], "species'_gain_of_bader_electrons_with_the_hole": 0.17, "correction_for_the_hole's_images_already_included_eV": 2.54}}, {"line": "N 1s", "atom": "N2", "which_is": "N in N2H4, bonded to 2 H and N", "atoms_like_it_with_itself": 1, "bond_lengths_ang": {"H": [1.02, 1.02], "N": [1.44]}, "hydrogen_bonds": ["donated to O, 2.04 Å from the H"], "height_over_the_clean_face's_outermost_heavy_atom_ang": 1.4, "binding_energy_eV": {"r²SCAN": 404.97, "HSE06": 405.03, "PBEsol": 404.92}, "shifts": [{"from": "free N2H4's N bonded to 2 H and N", "eV": {"r²SCAN": -0.99, "HSE06": -0.96, "PBEsol": -1.08}, "initial-state_part_in_r²SCAN_eV": 0.65, "final-state_part_in_r²SCAN_eV": -1.64}], "in_r²SCAN": {"bader_charge_without_and_with_the_hole_e": [-0.84, -0.91], "species'_gain_of_bader_electrons_with_the_hole": 0.15, "correction_for_the_hole's_images_already_included_eV": 2.62}}, {"line": "Zr 3d5/2", "atom": "Zr3", "which_is": "surface Zr bonded to 6 O, and to N of the species", "atoms_like_it_with_itself": 1, "bond_lengths_ang": {"O": [2.05, 2.06, 2.1, 2.1, 2.25, 2.32], "species N": [2.41]}, "height_over_the_clean_face's_outermost_heavy_atom_ang": -1.6, "binding_energy_eV": {"r²SCAN": 185.84, "HSE06": 185.85, "PBEsol": 185.54}, "shifts": [{"from": "the substrate's own line", "eV": {"r²SCAN": -0.27, "HSE06": -0.28, "PBEsol": -0.25}, "initial-state_part_in_r²SCAN_eV": -0.38, "final-state_part_in_r²SCAN_eV": 0.11}], "in_r²SCAN": {"bader_charge_without_and_with_the_hole_e": [2.65, 2.7], "correction_for_the_hole's_images_already_included_eV": 2.2}}], "agreement_of_the_functionals": {"shifts_whose_sign_they_agree_on": 3, "shifts_whose_sign_they_disagree_on": 0, "their_mean_span": "0.08 eV, or 14% of the shifts' mean size"}, "clean_face's_top_atoms'_binding_energies_in_r²SCAN_eV": ["Zr bonded to 7 O, 1.2 Å deep: 186.55", "Zr bonded to 6 O, 1.7 Å deep: 185.88", "Zr bonded to 7 O, 2.0 Å deep: 186.24"], "structure": {"about": "In Å, with z along the outward normal. The atoms with lines are numbered, and the rest of the species and the slab's nearest atoms follow.", "cell_ang": [[11.97, 0.0, 0.0], [-4.981, 11.115, 0.0], [0.0, 0.0, 23.0]], "atoms": ["N1 0.00 0.00 0.00", "N2 -1.15 0.59 0.63", "Zr3 -0.40 -0.37 -2.35", "H 0.19 -0.89 0.44", "H 0.83 0.59 0.07", "H -1.33 1.47 0.14", "H -0.92 0.84 1.59", "O -1.98 3.18 -0.77", "O -0.44 -0.77 -4.36", "O -0.81 1.63 -2.11", "O 1.60 0.24 -2.58", "O -1.66 -1.92 -1.71", "O 0.88 -2.17 -1.94", "O -2.54 0.10 -3.10", "O 1.69 2.59 -1.03", "H 3.26 0.30 -0.41", "H -2.44 3.92 -0.36", "H 2.20 3.25 -0.54", "Zr -2.88 2.15 -2.52", "O 3.66 -0.50 -0.78", "H -4.04 -0.50 -0.51", "Zr -0.01 3.63 -2.07", "Zr 2.77 -1.56 -2.50", "Zr -2.18 0.21 -5.21", "Zr -3.45 -1.87 -2.79", "Zr -0.68 -3.82 -2.04"]}, "run_times": ["the ground state of a slab in VASP, in PBEsol and then r²SCAN and then HSE06, with its answer to a field (132 atoms): 11,969 s on 16 vCPUs (Intel Xeon).", "a core hole of a slab in VASP, in PBEsol and then r²SCAN and then HSE06, 3 runs (132 atoms): 1,746 to 2,097 s each on 16 vCPUs (AMD EPYC, Intel Xeon)."]}